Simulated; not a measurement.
{"formula": "Ag3VSe4", "space_group": "P-43m", "property": "large polarons", "method": {"name": "r²SCAN+rVV10, by Fröhlich's model and Feynman's solution of it, from the band masses, the Born charges and the vibrations at Γ, with the response to a field in r²SCAN", "program": "dft", "known_error": "In our tests on six simple semiconductors and halides, the electrons' coupling lay within 20% of the value that follows from measurements in five (listed by Devreese, arXiv:cond-mat/0004497) and was half of it in CuCl (whose measured phonon we took from memory), and holes, edges of d or f bands and compounds of Pb, Bi or Po weren't tested."}, "notes": ["Spin–orbit coupling is left out. Where an edge is made of the levels of Se, other than s levels, it can change that carrier's mass severalfold, and the other values change with the mass.", "Masses are in electron masses, at the polar phonons' energy from each band edge, and α is the Fröhlich coupling. The model leaves out short-range forces, which can trap a carrier whatever its α.", "The remaining notes are on the crystal's structure and ground state.", "r²SCAN+rVV10 puts Cu's and Ag's filled d levels too high, so such a compound's gap is typically 0.6 to 1.1 eV too narrow, and can close."], "caution": "Some of these results are doubtful; see the notes after them.", "values": {"electron_frohlich_coupling": null, "electron_polaron_binding_meV": null, "electron_polaron_mass_m_e": null, "hole_frohlich_coupling": 0.323, "hole_polaron_binding_meV": 6.1, "hole_polaron_mass_m_e": 0.74, "mean_longitudinal_polar_phonon_meV": 19}, "structure": {"cell": {"a": 6.086}, "sites": [["Ag", "3c", 0, 0.5, 0.5], ["V", "1b", 0.5, 0.5, 0.5], ["Se", "4e", 0.2734, 0.2734, 0.2734]], "relaxed_in": "r²SCAN+rVV10", "starting_structure": "a calculated one, made by putting other elements into a structure from the Materials Project or the Crystallography Open Database and relaxing it with the learned potential PET-OMat"}, "ground_state": {"method": "r²SCAN+rVV10", "program": "dft", "energy_above_hull_meV_per_atom": 66, "magnetic_order": "none"}, "notes_on_the_results": {"notes": ["ε∞ is 6.24 and ε₀ is 6.83, and 1/ε∞ − 1/ε₀, as a mean over directions, is 0.0139. The longitudinal polar modes that screen most lie between 12 and 38 meV. One mean stands for them only roughly.", "Electrons, at Γ: the conductivity mass is 4.4, and α uses ⟨√m⟩² = 4.4, over 2 bands. Summed over the polar modes, α is 0.81, and with a mean phonon of 19 meV the length √(ħ/2mω) is 6.8 Å. The polaron is bound by 15.4 meV, and its mass is 5.1. None of these numbers for the electrons counts as a value, since in r²SCAN+rVV10 another valley at X, or a flat stretch of the band, lies within 0.05 eV of their edge, and the model leaves that out.", "Holes, at R: the conductivity mass is 0.70, and α uses ⟨√m⟩² = 0.70, over 3 bands. Summed over the polar modes, α is 0.32, and with a mean phonon of 19 meV the length √(ħ/2mω) is 17.0 Å. The polaron is bound by 6.1 meV, and its mass is 0.74. By direction and band, the masses run from about 0.43 to 2.6 or more, so one mass stands for them only roughly.", "With so narrow a calculated gap, ε∞ and a light band's mass can be far off, and the polarons' values with them.", "The remaining notes are on the crystal's structure and ground state.", "The crystal's relaxation began in space group Cmm2 with 8 atoms in the primitive cell, and ended within 0.03 Å of the higher symmetry of space group P-43m."]}, "run_times": {"this_property": ["r²SCAN+rVV10 finite-difference Γ-point phonons with their ground state (8 atoms, 96 k-points): 62 s on 16 vCPUs (AMD EPYC).", "r²SCAN DFPT permittivity and Born charges with their ground state (8 atoms, 96 k-points, further k-points of its own for the field's response): 31 s on 16 vCPUs (AMD EPYC).", "r²SCAN+rVV10 single point with band energies, 5 runs (8 atoms, 96 k-points): from 22 s (bands at 14 k-points) to 34 s (bands at 34 k-points) on 4 vCPUs (AMD EPYC), summing to 2.2 min.", "Together these used 34 vCPU-minutes."]}}